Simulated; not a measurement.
{"formula": "SrPtZnGe2", "space_group": "I-4m2", "property": "Bader charges", "method": {"name": "r²SCAN, with Bader's analysis of the density", "program": "our DFT code", "known_error": "In our tests on over 100 crystals, our DFT code's and VASP's mean charges of an element differed by 0.01 e in the median, and by about 0.3 e at most, in perchlorates, where our DFT code's match a calculation with all the electrons."}, "notes": ["A Bader charge is not an oxidation state: in a salt it's usually smaller, and in an alloy it also counts how the atoms share the space.", "Our own script averages the atoms' charges, and gives any maximum of the density on a bond between two like atoms of a non-metal or metalloid to those atoms.", "Electrons between the atoms, as in an electride, count as an atom's unless the density has a maximum there.", "The values leave out spin–orbit coupling."], "values": {"mean_charges_e": {"Sr": 1.39, "Pt": -1.04, "Zn": 0.28, "Ge": -0.32}, "mean_basin_volumes_Å3": {"Sr": 18.1, "Pt": 24.5, "Zn": 14.9, "Ge": 20.6}}, "structure": {"cell": {"a": 4.306, "c": 10.629}, "sites": [["Sr", "2a", 0, 0, 0], ["Pt", "2c", 0, 0.5, 0.25], ["Zn", "2d", 0, 0.5, 0.75], ["Ge", "4e", 0, 0, 0.3784]], "relaxed_in": "r²SCAN", "starting_structure": "a calculated one from the Alexandria database"}, "ground_state": {"method": "r²SCAN", "program": "our DFT code", "energy_above_hull_meV_per_atom": 41, "magnetic_order": "none"}, "run_times": {"this_property": ["Our DFT code, r²SCAN single point with Bader charges (5 atoms, 864 k-points): 19 s on 4 vCPUs (AMD EPYC)."]}}